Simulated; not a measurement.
{"material": "amorphous Si₃₂Ge₁₃Te₅₅", "nominal_atomic_percent": {"Ge": 13.0, "Si": 32.0, "Te": 55.0}, "how_its_cells_were_made": "A learned potential (a NEP) cooled 6 melts of about 100 atoms (starting temperature 1200 K) at 0.7 K/ps, under 0.3 GPa, and another, PET-MAD, annealed them. VASP, in r²SCAN+rVV10 without spin, then relaxed each glass's atoms and volume at 0 K. The melts were cooled under a load, which was chosen to bring six trial glasses near their measured densities. So fast a quench leaves more disorder than a real glass has, and the composition may really crystallise or unmix.", "cell": "Number 2 of 6. One cell's values scatter about the glass's.", "atoms_in_the_cell": {"Ge": 13, "Si": 32, "Te": 55}, "structure": {"method": "A learned potential's quench, last relaxed in r²SCAN+rVV10 by our DFT code.", "cubic_cell_side_angstrom": 14.876, "positions_angstrom": {"Ge": [[5.73, 6.16, 12.89], [9.95, 7.8, 12.99], [3.45, 3.29, 5.21], [12.45, 9.97, 8.47], [11.43, 4.39, 2.45], [6.66, 10.28, 12.8], [3.58, 9.21, 2.76], [3.32, 8.72, 6.42], [5.02, 4.88, 6.92], [3.2, 7.93, 0.63], [11.67, 11.69, 0.17], [10.95, 8.28, 9.4], [11.61, 13.79, 8.76]], "Si": [[11.96, 9.48, 5.02], [6.77, 1.76, 1.46], [11.8, 6.14, 10.15], [9.38, 7.77, 7.55], [4.02, 7.36, 10.3], [4.87, 1.36, 7.78], [9.76, 8.84, 5.49], [6.37, 10.31, 4.79], [5.99, 1.88, 14.1], [13.87, 13.85, 12.07], [11.54, 4.65, 8.33], [1.5, 11.37, 11.48], [13.63, 2.06, 9.98], [13.8, 13.62, 9.73], [11.66, 8.33, 3.01], [11.81, 11.78, 5.37], [4.65, 9.19, 11.65], [3.32, 9.33, 13.54], [8.99, 2.51, 1.54], [14.48, 12.33, 2.75], [11.07, 11.79, 7.6], [7.14, 8.37, 8.11], [3.03, 11.37, 3.9], [12.36, 9.48, 1.07], [8.69, 11.77, 7.38], [3.77, 3.92, 1.18], [8.56, 10.81, 5.3], [14.71, 4.09, 9.43], [11.49, 2.38, 8.95], [5.76, 8.55, 6.24], [1.55, 4.39, 1.82], [8.22, 14.09, 14.87]], "Te": [[7.83, 8.23, 14.38], [13.76, 4.57, 7.13], [13.03, 6.21, 3.41], [6.87, 14.24, 2.14], [7.93, 14.15, 6.96], [3.98, 2.45, 9.88], [1.77, 10.82, 6.0], [3.76, 11.26, 10.4], [9.56, 4.81, 0.66], [9.28, 7.59, 3.35], [9.04, 11.7, 14.79], [1.97, 13.21, 2.51], [7.09, 3.78, 12.92], [0.85, 9.47, 12.94], [9.97, 2.67, 3.87], [13.54, 8.45, 6.66], [6.19, 9.29, 2.53], [14.69, 9.89, 2.06], [12.33, 7.66, 14.18], [9.41, 1.96, 10.29], [9.9, 14.16, 10.72], [14.19, 6.05, 10.98], [6.24, 6.38, 9.43], [2.56, 7.33, 4.32], [2.16, 7.84, 8.61], [0.37, 0.53, 8.77], [1.43, 13.6, 12.63], [13.0, 2.37, 1.97], [12.78, 13.67, 1.44], [5.39, 3.19, 3.04], [6.59, 14.56, 12.96], [3.48, 2.12, 14.32], [3.17, 0.79, 6.02], [13.95, 13.06, 5.14], [13.21, 1.38, 12.42], [6.3, 6.38, 5.09], [5.1, 12.46, 4.89], [4.64, 11.27, 14.44], [0.98, 6.65, 0.83], [3.17, 5.68, 11.94], [12.45, 11.81, 12.54], [0.03, 3.18, 0.19], [10.08, 0.9, 14.77], [1.04, 3.44, 4.08], [7.1, 10.77, 9.06], [2.22, 4.09, 8.53], [10.08, 5.42, 11.81], [5.11, 6.06, 0.7], [9.51, 5.29, 7.01], [9.57, 9.56, 11.17], [5.98, 14.32, 8.94], [14.81, 11.31, 9.3], [9.85, 12.52, 3.92], [11.51, 0.81, 6.98], [6.66, 2.8, 6.74]]}}, "density": {"method": "The volume that VASP's r²SCAN+rVV10 gave after the learned potential's quench.", "known_error": "It was about 4% under the measured density in 32 chalcogenide glasses and films.", "g_per_cm3": 4.47}, "thermal_conductivity": {"method": "Calculated by the harmonic theory of Allen and Feldman, in r²SCAN+rVV10 without spin, by our plane-wave PAW DFT code. That relaxed the cell's atoms again at its volume, to 0.003 eV/Å, and found its force constants by perturbation theory, at 300 eV and Γ. They were interpolated to 4×4×4 wavevectors. The long-ranged forces of the Born charges are left out in this cell, where the filled and empty levels at that k-point, which may be a defect's, lie within 0.5 eV, and the levels there are smeared by 0.05 eV. A mode's diffusivity sums its couplings to the others by the heat flux, and we gave that sum's delta function a Gaussian's standard deviation of 0.38 meV, which is four spacings of the lower half of the modes. The modes have Bose–Einstein statistics, and the structure is frozen at every temperature. Anharmonicity, the long free paths of sound waves, any electrons' heat and a film's interfaces are left out.", "known_error": "It usually reads low, and it failed its check on changes. For about 35 chalcogenide glasses and films at room temperature, it gave a median of about 0.75 of the measured value, and 0.6 to 1.15 for eight in ten. Most bulk selenides read about 0.7, as did Ge₂Sb₂Te₅, the best-measured film, while one laboratory's films and two Te-rich glasses mostly read high. It followed the changes among bulk Ge–Ga–Se glasses, but among like tellurides it did worse than assuming none. Other temperatures are unchecked, and many such glasses soften or crystallise below 600 K.", "at_300_k_w_per_m_k": 0.123, "along_x_y_and_z_at_300_k_w_per_m_k": [0.141, 0.121, 0.107], "by_temperature_w_per_m_k": {"100 K": 0.112, "150 K": 0.118, "200 K": 0.121, "250 K": 0.122, "300 K": 0.123, "400 K": 0.124, "500 K": 0.124, "600 K": 0.124}}, "run_times": ["r²SCAN+rVV10 relaxation, perturbation theory and Allen–Feldman sums in our DFT code (100 atoms): 674 s on 16 vCPUs (AMD EPYC)."]}